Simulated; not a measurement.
{"material": "amorphous Hf₃₃Al₂₉La₂₅Zr₁₃ oxide", "family": "amorphous high-κ oxides", "design": {"base": "Hf", "second": "Al", "second_percent": 29, "third": "Zr", "third_percent": 13, "fourth": "La", "fourth_percent": 25, "nitrogen": 0}, "nominal_atomic_percent": {"Al": 10.62, "Hf": 12.09, "La": 9.16, "O": 63.37, "Zr": 4.76}, "method": "One cell of this glass, which learned potentials quenched from the melt and DFT then relaxed. One cell's values scatter about the glass's. Springs kept the hot anions from pairing. So fast a quench leaves more disorder than a real glass has, and the composition may really crystallise or unmix. VASP then calculated the cells in r²SCAN+rVV10 at one k-point, without spin. A learned potential proposes how the ions follow a strain or a field, and directions in which it slides are pinned. That can leave one cell's modulus a fifth too high. The moduli are Voigt's averages, an upper bound. Neighbours are counted within 1.32 times the cation's usual distance to its three nearest anions, and their means are over the cations. The mean bond length averages each kind of bond's median. The formation energy is from the elements' crystals and molecules, with no correction. The electrons' responses are plain r²SCAN's. The spectrum is of independent electrons on a finer mesh, with the empty bands raised by HSE06's shift. Tauc's line is fitted where α is 30,000 to 200,000 per cm, and no gap is given where it ends well below the cells' lowest transitions. The index is at 633 nm, from ε∞ in a finite field, with that spectrum's dispersion.", "check_against_measurements": {"summary": "Against measurements on dense films and bulk glasses of oxides and oxynitrides, this method's mean error, and its root-mean-square error in a change, were: density 1% low and 5% (45 cases); Young's modulus 18% low and 21% (29 cases); index 1% high and 3% (34 cases); dielectric constant κ 3% low and 37% (76 cases); Tauc gap 13% low and 23% (31 cases, and 1 with no value). Over amorphous materials of all sorts, they were 1% high and 2% for 50 bond lengths, and 1% high and 13% for 53 coordination numbers. No formation energy or thermal conductivity was compared.", "properties": {"density": {"bar": "met", "least_change_taken_as_resolved": "12%"}, "Young's modulus": {"bar": "missed, with an error in a change of 21% (23% among films), against a bar of 11% and 64% for predicting no change", "least_change_taken_as_resolved": "26%"}, "refractive index": {"bar": "missed, with an error in a change of 4.1% among films, against a bar of 3.5% and 19% for predicting no change", "least_change_taken_as_resolved": "7%"}, "dielectric constant κ": {"bar": "missed, with an error in a change of 37% (45% among films), against a bar of 15% and 90% for predicting no change", "least_change_taken_as_resolved": "57%"}, "Tauc gap": {"bar": "missed, with an error in a change of 23%, against a bar of 9% and 39% for predicting no change", "least_change_taken_as_resolved": "26%"}, "mean bond length": {"bar": "missed, with an error in a change of 2.7% among films, against a bar of 2% and 22% for predicting no change", "least_change_taken_as_resolved": "4%"}, "mean coordination number": {"bar": "missed, with an error in a change of 13% (15% among films), against a bar of 10% and 69% for predicting no change", "least_change_taken_as_resolved": "17%"}}}, "atoms_in_the_cell": {"Al": 11, "Hf": 12, "La": 9, "O": 64, "Zr": 5}, "density_g_per_cm3": 6.332, "youngs_modulus_gpa": 119.211, "mean_coordination": 5.784, "mean_bond_length_angstrom": 2.156, "formation_energy_ev_per_atom": -3.589, "static_dielectric_constant": 15.619, "refractive_index": 1.968, "tauc_gap_ev": 5.339, "bulk_modulus_gpa": 98.099, "shear_modulus_gpa": 45.94, "electronic_dielectric_constant": 3.769, "hse06_gap_between_levels_at_gamma_ev": 5.159, "failures": [], "structure_from_the_learned_potential": {"cubic_cell_side_angstrom": 11.092, "positions_angstrom": {"Al": [[5.168, 0.414, 5.549], [0.896, 1.833, 6.383], [8.436, 7.093, 3.075], [2.526, 10.298, 6.581], [7.247, 7.776, 0.151], [8.813, 1.938, 6.559], [2.088, 0.854, 8.996], [0.148, 2.305, 2.328], [8.902, 10.66, 8.313], [4.276, 7.854, 10.629], [4.322, 2.61, 3.338]], "Hf": [[8.248, 9.808, 4.971], [2.188, 10.931, 3.76], [10.212, 6.086, 0.415], [2.702, 0.786, 0.721], [7.205, 1.726, 3.653], [1.999, 4.559, 1.928], [2.026, 8.275, 1.841], [7.731, 3.104, 1.116], [3.411, 7.416, 8.014], [2.754, 4.66, 5.616], [8.344, 0.118, 0.004], [6.274, 6.391, 5.602]], "La": [[5.804, 9.875, 2.154], [7.388, 4.558, 9.368], [3.311, 4.151, 9.664], [5.192, 5.5, 2.107], [0.235, 9.146, 10.112], [10.686, 2.453, 10.208], [0.276, 7.561, 5.212], [9.701, 4.435, 4.631], [5.168, 11.02, 9.323]], "O": [[7.293, 5.717, 7.223], [7.657, 8.233, 6.201], [0.519, 1.024, 3.482], [7.928, 2.848, 7.789], [6.532, 4.517, 0.419], [3.782, 10.464, 5.295], [1.459, 2.471, 1.111], [9.606, 9.054, 8.249], [7.223, 0.961, 1.619], [5.382, 3.638, 8.524], [5.166, 1.997, 4.774], [7.546, 5.881, 4.066], [10.061, 6.56, 3.537], [6.444, 10.863, 4.527], [0.82, 5.127, 0.476], [3.333, 4.034, 3.604], [8.721, 0.164, 6.669], [7.191, 9.524, 0.326], [8.128, 2.139, 10.513], [7.49, 7.09, 9.66], [4.469, 11.012, 0.492], [5.885, 3.016, 2.576], [2.488, 6.52, 4.734], [4.738, 7.507, 6.437], [9.978, 6.438, 6.93], [3.404, 1.187, 2.781], [9.717, 9.962, 0.903], [8.368, 6.929, 1.281], [10.377, 2.469, 6.031], [10.108, 9.43, 4.339], [0.343, 3.87, 3.075], [2.794, 6.456, 2.084], [3.714, 9.283, 2.885], [5.547, 7.573, 0.735], [7.433, 10.802, 9.232], [8.547, 3.123, 2.961], [2.317, 2.789, 6.019], [0.249, 7.788, 0.991], [7.72, 8.689, 3.363], [3.643, 4.131, 0.898], [1.387, 0.089, 10.408], [4.573, 8.75, 9.124], [0.846, 4.123, 9.063], [1.619, 8.94, 3.918], [1.372, 0.186, 5.731], [9.885, 0.233, 9.627], [5.527, 1.043, 7.117], [0.747, 5.113, 5.983], [7.677, 2.645, 5.38], [2.813, 8.626, 0.107], [5.089, 4.676, 5.767], [3.258, 1.738, 9.972], [2.376, 8.582, 6.509], [2.82, 5.485, 7.524], [8.775, 0.399, 3.753], [9.272, 4.272, 0.307], [1.428, 7.475, 8.648], [10.038, 1.433, 1.35], [10.123, 6.462, 9.578], [0.81, 1.558, 8.121], [3.038, 10.843, 8.092], [5.225, 7.164, 3.914], [3.955, 6.373, 9.759], [1.468, 10.471, 1.84]], "Zr": [[6.011, 3.033, 6.758], [8.52, 7.376, 7.903], [10.279, 10.697, 2.641], [3.638, 8.103, 4.693], [0.556, 5.731, 8.028]]}}, "structure_relaxed_by_dft": {"cubic_cell_side_angstrom": 11.067, "positions_angstrom": {"Al": [[5.144, 0.428, 5.538], [0.903, 1.83, 6.352], [8.421, 7.079, 3.058], [2.509, 10.263, 6.567], [7.21, 7.758, 0.147], [8.81, 1.932, 6.553], [2.079, 0.855, 8.969], [0.09, 2.302, 2.338], [8.885, 10.62, 8.284], [4.247, 7.859, 10.618], [4.327, 2.62, 3.318]], "Hf": [[8.227, 9.789, 4.974], [2.186, 10.914, 3.749], [10.186, 6.073, 0.401], [2.693, 0.805, 0.724], [7.2, 1.717, 3.66], [1.979, 4.53, 1.932], [2.01, 8.252, 1.834], [7.7, 3.095, 1.136], [3.413, 7.403, 8.001], [2.768, 4.65, 5.594], [8.327, 0.116, 0.012], [6.271, 6.4, 5.59]], "La": [[5.796, 9.857, 2.164], [7.387, 4.535, 9.367], [3.308, 4.144, 9.659], [5.17, 5.496, 2.107], [0.257, 9.137, 10.08], [10.672, 2.431, 10.197], [0.28, 7.55, 5.208], [9.664, 4.44, 4.65], [5.162, 11.01, 9.305]], "O": [[7.304, 5.676, 7.182], [7.627, 8.205, 6.19], [0.504, 1.015, 3.469], [7.945, 2.841, 7.79], [6.519, 4.535, 0.43], [3.765, 10.442, 5.286], [1.412, 2.464, 1.12], [9.611, 9.027, 8.194], [7.202, 0.952, 1.638], [5.373, 3.64, 8.519], [5.164, 2.001, 4.754], [7.523, 5.863, 4.035], [10.046, 6.554, 3.52], [6.429, 10.84, 4.534], [0.825, 5.123, 0.465], [3.345, 4.046, 3.594], [8.694, 0.158, 6.641], [7.166, 9.505, 0.33], [8.057, 2.132, 10.497], [7.448, 7.086, 9.627], [4.456, 10.991, 0.49], [5.902, 3.021, 2.571], [2.488, 6.497, 4.699], [4.744, 7.514, 6.428], [9.963, 6.398, 6.885], [3.403, 1.199, 2.776], [9.693, 9.922, 0.894], [8.348, 6.916, 1.262], [10.364, 2.464, 5.996], [10.09, 9.4, 4.358], [0.339, 3.863, 3.087], [2.791, 6.435, 2.048], [3.702, 9.269, 2.876], [5.518, 7.572, 0.75], [7.419, 10.748, 9.201], [8.576, 3.087, 2.964], [2.34, 2.765, 5.979], [0.237, 7.77, 0.979], [7.712, 8.672, 3.358], [3.624, 4.045, 0.921], [1.36, 0.126, 10.389], [4.573, 8.737, 9.11], [0.835, 4.1, 9.035], [1.612, 8.925, 3.896], [1.359, 0.177, 5.715], [9.855, 0.231, 9.596], [5.51, 1.06, 7.107], [0.767, 5.088, 5.964], [7.678, 2.648, 5.38], [2.772, 8.632, 0.09], [5.077, 4.681, 5.76], [3.244, 1.742, 9.945], [2.37, 8.547, 6.488], [2.823, 5.48, 7.509], [8.752, 0.375, 3.74], [9.251, 4.255, 0.307], [1.425, 7.472, 8.625], [9.989, 1.403, 1.336], [10.072, 6.43, 9.53], [0.803, 1.552, 8.088], [3.014, 10.79, 8.088], [5.222, 7.158, 3.903], [3.926, 6.37, 9.764], [1.472, 10.449, 1.829]], "Zr": [[6.014, 3.048, 6.749], [8.513, 7.338, 7.89], [10.264, 10.637, 2.639], [3.629, 8.09, 4.676], [0.57, 5.714, 8.0]]}}, "run_times": ["melt and quench on the learned potential PET-MAD-S 1.6 (with VASP's single points, to correct its pressure), 6 runs (98 to 104 atoms): 7,492 to 12,654 s each on 4 vCPUs (AMD EPYC).", "r²SCAN+rVV10 relaxation in VASP, 6 runs (98 to 104 atoms): 364 to 1,035 s each on 16 vCPUs (AMD EPYC, Intel Xeon).", "r²SCAN response to a field in VASP, 4 runs (98 to 101 atoms): 1,517 to 3,140 s each on 16 vCPUs (AMD EPYC, Intel Xeon).", "r²SCAN+rVV10 force constants in VASP, 4 runs (98 to 101 atoms): 647 to 1,019 s each on 16 vCPUs (AMD EPYC, Intel Xeon).", "r²SCAN+rVV10 elastic constants in VASP, 6 runs (98 to 104 atoms): 1,201 to 3,324 s each on 16 vCPUs (AMD EPYC, Intel Xeon).", "HSE06 levels in VASP, 4 runs (98 to 101 atoms): 217 to 338 s each on 16 vCPUs (AMD EPYC, Intel Xeon).", "r²SCAN optical spectrum in VASP, 4 runs (98 to 101 atoms): 736 to 1,213 s each on 16 vCPUs (AMD EPYC, Intel Xeon)."]}